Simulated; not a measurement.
{"material": "amorphous Dy₀.₈Mg₀.₂O₁.₄ on InP", "family": "amorphous insulators on silicon, germanium and other cubic channels", "design": {"channel": "InP", "host": "Dy", "guest": "Mg", "share": 0.2, "nitrogen": 0}, "what": "one periodic stack of partly crystallised Dy₀.₈Mg₀.₂O₁.₄ and InP(001), with two interfaces", "formula": "Dy48In48Mg12O96P40", "method": "A stack is periodic, with two abrupt interfaces on InP(001), and has no native oxide, interlayer, hydrogen or fixed charge. Both of the channel's faces end in In. The insulator has just enough extra anions to take the electrons of the faces' cut bonds. The insulator was melted and quenched between the faces by the learned potential PET-MAD, with every mass set to 25 u, under restraints that keep the channel whole, its back bonds free of anions, the anions apart and the film unpolarised. Then r²SCAN relaxed it for up to about eight steps at one k-point, with the channel's inner planes held, and lined up the two sides by the potentials at their atoms. The insulator's edges are medians over 6 cells of the glass alone, which PET-MAD quenched and r²SCAN relaxed. They are from PBE0 with 1/ε∞ of exact exchange, in one snapshot of PET-MAD's zero-point and 300 K vibrations. The channel's edges are HSE06's at r²SCAN's lattice, with the valence edge raised as spin–orbit coupling raises r²SCAN's. The code is our DFT code, but for the channel's lattice and spin–orbit shift and the glass's ε∞, which are VASP's.", "check_against_measurements": {"summary": "This method failed its check, against internal photoemission from one group on 12 channels and photoemission from seven groups on silicon. Between channels, a change in the insulator's conduction edge over the channel's valence edge was 0.68 eV off (root mean square), where 0.5 was allowed and predicting no change gives 0.70. A change of insulator was 0.69 eV off for electrons, against 0.64, and 0.87 for holes, against 0.92. Without silica, both were about twice as far off as predicting no change. Against internal photoemission, the conduction edges of insulators other than silica lay 0.5 eV too low on silicon, on average, and 0.5 eV too high on germanium. Barriers for holes were 0.7 eV too high on average, and Al₂O₃'s and HfO₂'s on silicon 0.9 to 2.3 eV too high. Nine of the alloy channels weren't compared, SiGe among them. The channel's gap, which the barrier for electrons subtracts, is unchecked, as are the density, the permittivity and the bonds.", "properties": {}}, "known_limit": "Where our DFT code holds a lanthanide's 4f shell in the core, it uses pslibrary's PAW files with an added f projector. That projector was set by agreement with VASP, so a repeat in VASP isn't wholly independent.", "caveats": ["The potential feels no long-range field, and it sets where the ions near the interface end up, and so the interface's dipole. Melting eight pairs again in r²SCAN moved their mean barriers by up to 0.7 eV, and the standard errors leave that out.", "A stack has a gap if r²SCAN gives it over 0.3 eV at its one k-point. The others are averaged in, and the mean is unsound if they are the majority.", "The learned potential treated Dy as Y. DFT has Dy with its 4f shell in the core, so the edges leave out any 4f levels.", "By our own rule, a cell is partly crystallised if its cations' strongest Bragg peak is over half a perfect crystal's. Glassy ones have 0.15 to 0.4 of it, and some lie between.", "The hybrid's gaps of these glasses can miss those of real films by about 2 eV either way. Silica's is 9.9 eV against a measured 8.9 (Afanas'ev and Stesmans, 2000)."], "this_stack": {"electron_barrier_ev": 2.154, "hole_barrier_ev": 1.938, "r2scan_gap_at_one_k_point_ev": 1.754}, "mean_of_all_stacks": {"electron_barrier_ev": 2.198, "hole_barrier_ev": 1.894, "percent_with_a_gap": 100.0}, "partly_crystallised": true, "strongest_bragg_peak_of_the_cations": 0.604, "mean_atom_of_the_channel_faces": {"bonds_to_insulator_anions": 2.312, "bonds_to_insulator_cations": 0.0, "bonds_along_the_face": 0.0, "share_with_under_four_bonds": 0.0}, "largest_force_left_ev_angstrom": 0.048, "quench_ps": 13.8, "structure_from_learned_potential": {"lattice_angstrom": [[11.81, 0.0, 0.0], [0.0, 11.81, 0.0], [0.0, 0.0, 32.735]], "sites_fractional": [["In", 0.0165, 0.0183, 0.4659], ["In", 0.238, 0.2489, 0.4512], ["In", 0.0077, 0.5003, 0.4598], ["In", 0.2192, 0.735, 0.4536], ["In", 0.5137, 0.0283, 0.4561], ["In", 0.7446, 0.2613, 0.4476], ["In", 0.535, 0.5298, 0.4438], ["In", 0.7486, 0.7618, 0.4467], ["P", 0.1233, 0.3831, 0.4073], ["P", 0.3748, 0.1297, 0.4086], ["P", 0.1207, 0.8848, 0.41], ["P", 0.3698, 0.6288, 0.4093], ["P", 0.6278, 0.38, 0.3989], ["P", 0.88, 0.1225, 0.4117], ["P", 0.6189, 0.8912, 0.407], ["P", 0.8773, 0.6235, 0.4089], ["In", 0.999, 0.2502, 0.363], ["In", 0.2497, 0.9991, 0.3624], ["In", 0.0009, 0.7532, 0.3632], ["In", 0.2516, 0.5016, 0.3611], ["In", 0.4973, 0.2492, 0.3598], ["In", 0.7553, 0.0056, 0.362], ["In", 0.4981, 0.7543, 0.3621], ["In", 0.7593, 0.5075, 0.3591], ["P", 0.125, 0.125, 0.3157], ["P", 0.375, 0.375, 0.3157], ["P", 0.125, 0.625, 0.3157], ["P", 0.375, 0.875, 0.3157], ["P", 0.625, 0.125, 0.3157], ["P", 0.875, 0.375, 0.3157], ["P", 0.625, 0.625, 0.3157], ["P", 0.875, 0.875, 0.3157], ["In", 0.0, 0.0, 0.2706], ["In", 0.25, 0.25, 0.2706], ["In", 0.0, 0.5, 0.2706], ["In", 0.25, 0.75, 0.2706], ["In", 0.5, 0.0, 0.2706], ["In", 0.75, 0.25, 0.2706], ["In", 0.5, 0.5, 0.2706], ["In", 0.75, 0.75, 0.2706], ["P", 0.125, 0.375, 0.2255], ["P", 0.375, 0.125, 0.2255], ["P", 0.125, 0.875, 0.2255], ["P", 0.375, 0.625, 0.2255], ["P", 0.625, 0.375, 0.2255], ["P", 0.875, 0.125, 0.2255], ["P", 0.625, 0.875, 0.2255], ["P", 0.875, 0.625, 0.2255], ["In", 0.0, 0.25, 0.1804], ["In", 0.25, 0.0, 0.1804], ["In", 0.0, 0.75, 0.1804], ["In", 0.25, 0.5, 0.1804], ["In", 0.5, 0.25, 0.1804], ["In", 0.75, 0.0, 0.1804], ["In", 0.5, 0.75, 0.1804], ["In", 0.75, 0.5, 0.1804], ["P", 0.125, 0.125, 0.1353], ["P", 0.375, 0.375, 0.1353], ["P", 0.125, 0.625, 0.1353], ["P", 0.375, 0.875, 0.1353], ["P", 0.625, 0.125, 0.1353], ["P", 0.875, 0.375, 0.1353], ["P", 0.625, 0.625, 0.1353], ["P", 0.875, 0.875, 0.1353], ["In", 0.9991, 0.9994, 0.0897], ["In", 0.2609, 0.2383, 0.09], ["In", 0.0032, 0.4985, 0.0897], ["In", 0.248, 0.7504, 0.0914], ["In", 0.4989, 0.0067, 0.0885], ["In", 0.7546, 0.2456, 0.0884], ["In", 0.5062, 0.4977, 0.0901], ["In", 0.7522, 0.751, 0.0881], ["P", 0.1355, 0.3651, 0.0477], ["P", 0.3742, 0.1186, 0.0369], ["P", 0.1238, 0.8703, 0.0462], ["P", 0.3772, 0.6273, 0.046], ["P", 0.6329, 0.3774, 0.0417], ["P", 0.8741, 0.1161, 0.0413], ["P", 0.6367, 0.8948, 0.0434], ["P", 0.8878, 0.6302, 0.0431], ["In", 0.0194, 0.233, 0.0018], ["In", 0.2428, 0.9713, 0.9916], ["In", 0.0045, 0.7606, 0.991], ["In", 0.2674, 0.4814, 0.0053], ["In", 0.4952, 0.2612, 0.9961], ["In", 0.7605, 0.9923, 0.9838], ["In", 0.4868, 0.7807, 0.0092], ["In", 0.7931, 0.4779, 0.001], ["Dy", 0.2846, 0.6332, 0.6973], ["O", 0.4553, 0.155, 0.5696], ["O", 0.4385, 0.9579, 0.5072], ["Dy", 0.5074, 0.2813, 0.5219], ["O", 0.3878, 0.8341, 0.5783], ["O", 0.8337, 0.6692, 0.7583], ["O", 0.5793, 0.4306, 0.4919], ["Dy", 0.2589, 0.692, 0.5786], ["Mg", 0.5334, 0.6507, 0.7462], ["O", 0.8043, 0.3848, 0.8175], ["O", 0.0773, 0.2088, 0.5783], ["Dy", 0.0376, 0.0209, 0.5723], ["O", 0.974, 0.8654, 0.8007], ["Mg", 0.7446, 0.025, 0.6382], ["O", 0.3846, 0.5887, 0.9157], ["Dy", 0.7637, 0.7287, 0.9297], ["O", 0.0172, 0.6215, 0.8061], ["Mg", 0.325, 0.9357, 0.8574], ["Dy", 0.959, 0.2936, 0.8505], ["O", 0.2335, 0.7581, 0.6453], ["Dy", 0.5149, 0.8516, 0.913], ["Dy", 0.9882, 0.7385, 0.8573], ["O", 0.3285, 0.4772, 0.8357], ["Dy", 0.7711, 0.4882, 0.7608], ["Dy", 0.9803, 0.7689, 0.5221], ["Mg", 0.2953, 0.425, 0.6264], ["O", 0.0307, 0.1514, 0.8841], ["Mg", 0.7604, 0.247, 0.9254], ["O", 0.8728, 0.116, 0.8199], ["O", 0.6778, 0.8564, 0.7413], ["O", 0.4521, 0.0038, 0.6404], ["O", 0.3794, 0.8678, 0.9668], ["O", 0.3364, 0.9299, 0.7992], ["Dy", 0.5461, 0.4354, 0.6935], ["O", 0.4317, 0.5148, 0.6468], ["O", 0.6896, 0.863, 0.6481], ["Mg", 0.0151, 0.2529, 0.6322], ["O", 0.6603, 0.0859, 0.7723], ["Dy", 0.2606, 0.264, 0.6964], ["O", 0.8212, 0.6634, 0.8655], ["O", 0.3658, 0.7857, 0.8775], ["Dy", 0.1392, 0.5017, 0.8226], ["Dy", 0.7409, 0.492, 0.5255], ["O", 0.9374, 0.9171, 0.8796], ["O", 0.4645, 0.023, 0.7397], ["O", 0.9931, 0.416, 0.6314], ["O", 0.683, 0.0863, 0.5854], ["Dy", 0.4981, 0.7381, 0.525], ["Dy", 0.7006, 0.233, 0.8076], ["O", 0.3192, 0.3032, 0.5039], ["Mg", 0.5577, 0.1614, 0.7309], ["Mg", 0.2778, 0.9218, 0.5277], ["Dy", 0.5394, 0.9552, 0.7986], ["O", 0.6316, 0.3658, 0.563], ["Dy", 0.5371, 0.5291, 0.9467], ["O", 0.0706, 0.7114, 0.5798], ["O", 0.6395, 0.56, 0.808], ["O", 0.2365, 0.0215, 0.5752], ["Dy", 0.4673, 0.6229, 0.8521], ["O", 0.3267, 0.2443, 0.8999], ["O", 0.5947, 0.2379, 0.9455], ["Dy", 0.7675, 0.9899, 0.5289], ["Dy", 0.7107, 0.7314, 0.8127], ["O", 0.224, 0.4451, 0.6842], ["Mg", 0.1898, 0.152, 0.9035], ["O", 0.2009, 0.5131, 0.5877], ["Dy", 0.7304, 0.4911, 0.8684], ["O", 0.0953, 0.0804, 0.7669], ["Dy", 0.7557, 0.7507, 0.5899], ["Dy", 0.2834, 0.0637, 0.7586], ["Dy", 0.9864, 0.2757, 0.5193], ["O", 0.7112, 0.9137, 0.8256], ["O", 0.8628, 0.691, 0.6406], ["O", 0.9105, 0.1039, 0.5253], ["O", 0.4336, 0.7615, 0.7138], ["O", 0.8872, 0.1217, 0.7304], ["O", 0.3024, 0.2467, 0.7625], ["O", 0.2912, 0.765, 0.5093], ["O", 0.9446, 0.8651, 0.7077], ["O", 0.8403, 0.1012, 0.9399], ["O", 0.4825, 0.0056, 0.8684], ["Dy", 0.2717, 0.944, 0.6371], ["O", 0.1315, 0.8515, 0.9521], ["Dy", 0.8163, 0.9798, 0.7674], ["O", 0.6286, 0.1512, 0.4849], ["O", 0.8495, 0.8682, 0.4835], ["O", 0.3949, 0.5898, 0.5454], ["O", 0.135, 0.1155, 0.9651], ["O", 0.0888, 0.4366, 0.517], ["O", 0.5542, 0.4631, 0.8857], ["Dy", 0.0357, 0.4569, 0.6909], ["O", 0.5073, 0.7523, 0.7966], ["O", 0.8899, 0.3803, 0.7239], ["O", 0.6545, 0.3215, 0.7425], ["Dy", 0.0423, 0.0222, 0.8305], ["O", 0.1101, 0.1652, 0.4824], ["O", 0.7296, 0.5408, 0.9443], ["O", 0.3027, 0.2477, 0.6325], ["O", 0.867, 0.6276, 0.5435], ["O", 0.0559, 0.3481, 0.7958], ["O", 0.9499, 0.6645, 0.9388], ["O", 0.8833, 0.8724, 0.9692], ["O", 0.6368, 0.8606, 0.5479], ["Mg", 0.3551, 0.7884, 0.7692], ["O", 0.658, 0.5829, 0.7116], ["Dy", 0.5454, 0.9138, 0.6926], ["O", 0.8581, 0.3799, 0.4773], ["O", 0.8698, 0.3788, 0.5603], ["Dy", 0.2719, 0.2064, 0.569], ["Dy", 0.038, 0.0392, 0.6986], ["Dy", 0.7819, 0.2424, 0.6963], ["Dy", 0.5012, 0.1883, 0.6383], ["Dy", 0.2442, 0.7139, 0.9218], ["O", 0.2214, 0.703, 0.7553], ["O", 0.0677, 0.639, 0.6946], ["Dy", 0.2906, 0.4251, 0.9039], ["O", 0.4006, 0.4028, 0.9716], ["O", 0.4562, 0.2645, 0.6972], ["O", 0.5177, 0.2533, 0.8208], ["O", 0.5779, 0.7129, 0.9611], ["O", 0.1374, 0.6423, 0.8765], ["Dy", 0.5118, 0.5003, 0.5869], ["O", 0.6327, 0.6244, 0.5654], ["Dy", 0.7759, 0.7399, 0.6983], ["O", 0.1874, 0.0014, 0.8757], ["O", 0.3842, 0.3723, 0.5729], ["O", 0.0736, 0.9564, 0.6365], ["Mg", 0.2752, 0.4551, 0.5355], ["Dy", 0.5045, 0.1944, 0.8845], ["O", 0.1801, 0.5262, 0.9528], ["O", 0.9307, 0.3787, 0.9797], ["O", 0.8573, 0.376, 0.8993], ["O", 0.609, 0.7165, 0.8795], ["Dy", 0.0278, 0.7334, 0.7547], ["O", 0.8811, 0.8922, 0.5705], ["O", 0.6435, 0.0996, 0.6809], ["Dy", 0.4127, 0.372, 0.7881], ["O", 0.2313, 0.0468, 0.6946], ["Dy", 0.7575, 0.2645, 0.594], ["O", 0.6187, 0.6653, 0.4755], ["Dy", 0.011, 0.5178, 0.5761], ["Dy", 0.7755, 0.0168, 0.8765], ["Dy", 0.0023, 0.4881, 0.9291], ["O", 0.4354, 0.5118, 0.7425], ["Dy", 0.508, 0.9778, 0.5739], ["O", 0.0939, 0.926, 0.516], ["Dy", 0.0094, 0.9969, 0.9323], ["O", 0.6552, 0.322, 0.6475], ["Mg", 0.0059, 0.2392, 0.7531], ["O", 0.1044, 0.404, 0.8803], ["O", 0.6945, 0.1847, 0.8734], ["Dy", 0.0314, 0.7682, 0.6459], ["O", 0.8684, 0.1627, 0.6391], ["O", 0.0743, 0.6583, 0.4781], ["O", 0.6863, 0.9169, 0.9274], ["O", 0.0702, 0.2413, 0.6918]]}, "structure_after_r2scan": {"lattice_angstrom": [[11.81, 0.0, 0.0], [0.0, 11.81, 0.0], [0.0, 0.0, 32.735]], "sites_fractional": [["In", 0.0027, 0.0067, 0.4674], ["In", 0.226, 0.2392, 0.4519], ["In", 0.9981, 0.4913, 0.4608], ["In", 0.2106, 0.7271, 0.4541], ["In", 0.5045, 0.0204, 0.4567], ["In", 0.7355, 0.2526, 0.4476], ["In", 0.527, 0.5228, 0.4446], ["In", 0.7407, 0.7544, 0.447], ["P", 0.118, 0.3791, 0.4078], ["P", 0.3688, 0.1262, 0.4089], ["P", 0.1157, 0.8812, 0.4109], ["P", 0.3644, 0.6249, 0.4094], ["P", 0.6232, 0.3768, 0.3994], ["P", 0.8743, 0.1176, 0.4118], ["P", 0.6141, 0.8872, 0.4073], ["P", 0.8724, 0.6184, 0.4094], ["In", 0.9949, 0.2462, 0.3635], ["In", 0.2457, 0.9948, 0.3629], ["In", 0.9976, 0.7497, 0.364], ["In", 0.2476, 0.4973, 0.3614], ["In", 0.4932, 0.2456, 0.3603], ["In", 0.7513, 0.0018, 0.3622], ["In", 0.4943, 0.7504, 0.3626], ["In", 0.7554, 0.5034, 0.3595], ["P", 0.125, 0.125, 0.3157], ["P", 0.375, 0.375, 0.3157], ["P", 0.125, 0.625, 0.3157], ["P", 0.375, 0.875, 0.3157], ["P", 0.625, 0.125, 0.3157], ["P", 0.875, 0.375, 0.3157], ["P", 0.625, 0.625, 0.3157], ["P", 0.875, 0.875, 0.3157], ["In", 0.0, 0.0, 0.2706], ["In", 0.25, 0.25, 0.2706], ["In", 0.0, 0.5, 0.2706], ["In", 0.25, 0.75, 0.2706], ["In", 0.5, 0.0, 0.2706], ["In", 0.75, 0.25, 0.2706], ["In", 0.5, 0.5, 0.2706], ["In", 0.75, 0.75, 0.2706], ["P", 0.125, 0.375, 0.2255], ["P", 0.375, 0.125, 0.2255], ["P", 0.125, 0.875, 0.2255], ["P", 0.375, 0.625, 0.2255], ["P", 0.625, 0.375, 0.2255], ["P", 0.875, 0.125, 0.2255], ["P", 0.625, 0.875, 0.2255], ["P", 0.875, 0.625, 0.2255], ["In", 0.0, 0.25, 0.1804], ["In", 0.25, 0.0, 0.1804], ["In", 0.0, 0.75, 0.1804], ["In", 0.25, 0.5, 0.1804], ["In", 0.5, 0.25, 0.1804], ["In", 0.75, 0.0, 0.1804], ["In", 0.5, 0.75, 0.1804], ["In", 0.75, 0.5, 0.1804], ["P", 0.125, 0.125, 0.1353], ["P", 0.375, 0.375, 0.1353], ["P", 0.125, 0.625, 0.1353], ["P", 0.375, 0.875, 0.1353], ["P", 0.625, 0.125, 0.1353], ["P", 0.875, 0.375, 0.1353], ["P", 0.625, 0.625, 0.1353], ["P", 0.875, 0.875, 0.1353], ["In", 0.9993, 0.9987, 0.0892], ["In", 0.2612, 0.237, 0.0896], ["In", 0.0035, 0.4972, 0.0893], ["In", 0.2475, 0.7504, 0.0912], ["In", 0.4986, 0.0058, 0.0881], ["In", 0.7552, 0.244, 0.0881], ["In", 0.5061, 0.4968, 0.0895], ["In", 0.753, 0.7493, 0.0877], ["P", 0.1318, 0.36, 0.0472], ["P", 0.3688, 0.1117, 0.0365], ["P", 0.1182, 0.8639, 0.0456], ["P", 0.3721, 0.6225, 0.0457], ["P", 0.6291, 0.3716, 0.0411], ["P", 0.8699, 0.1106, 0.0406], ["P", 0.6335, 0.8895, 0.0428], ["P", 0.8844, 0.624, 0.0419], ["In", 0.0169, 0.2254, 0.0015], ["In", 0.2353, 0.9606, 0.9902], ["In", 0.999, 0.7508, 0.9892], ["In", 0.263, 0.4753, 0.0041], ["In", 0.49, 0.2537, 0.9958], ["In", 0.7537, 0.9813, 0.9827], ["In", 0.4826, 0.7745, 0.0086], ["In", 0.789, 0.4696, 0.0], ["Dy", 0.2705, 0.6155, 0.6979], ["O", 0.4446, 0.1419, 0.57], ["O", 0.4276, 0.9496, 0.5074], ["Dy", 0.4948, 0.2693, 0.522], ["O", 0.3767, 0.8206, 0.5784], ["O", 0.8239, 0.6522, 0.7576], ["O", 0.5616, 0.4249, 0.4938], ["Dy", 0.2473, 0.6781, 0.5795], ["Mg", 0.5205, 0.6343, 0.7461], ["O", 0.7947, 0.3694, 0.8175], ["O", 0.0652, 0.1956, 0.5783], ["Dy", 0.0273, 0.0073, 0.5728], ["O", 0.9618, 0.8483, 0.8005], ["Mg", 0.732, 0.0091, 0.6385], ["O", 0.3779, 0.5768, 0.9154], ["Dy", 0.7545, 0.7175, 0.9285], ["O", 0.0003, 0.6049, 0.8076], ["Mg", 0.3147, 0.921, 0.857], ["Dy", 0.9514, 0.2821, 0.8499], ["O", 0.2218, 0.7424, 0.6456], ["Dy", 0.5065, 0.8388, 0.9123], ["Dy", 0.9788, 0.7241, 0.8582], ["O", 0.321, 0.4627, 0.836], ["Dy", 0.7596, 0.4711, 0.7609], ["Dy", 0.9701, 0.7559, 0.5226], ["Mg", 0.2835, 0.4097, 0.6272], ["O", 0.0219, 0.1381, 0.8827], ["Mg", 0.7517, 0.2326, 0.9245], ["O", 0.8624, 0.0998, 0.8193], ["O", 0.6651, 0.8407, 0.741], ["O", 0.4405, 0.9883, 0.6405], ["O", 0.3742, 0.8601, 0.9659], ["O", 0.3241, 0.9111, 0.7987], ["Dy", 0.5341, 0.419, 0.694], ["O", 0.4198, 0.4982, 0.6476], ["O", 0.6783, 0.8466, 0.6479], ["Mg", 0.0023, 0.2389, 0.6323], ["O", 0.6488, 0.0694, 0.7723], ["Dy", 0.2489, 0.2474, 0.697], ["O", 0.8111, 0.6497, 0.8651], ["O", 0.3582, 0.7713, 0.8767], ["Dy", 0.1316, 0.4911, 0.8212], ["Dy", 0.729, 0.4784, 0.5262], ["O", 0.9281, 0.9044, 0.8788], ["O", 0.4531, 0.0057, 0.7394], ["O", 0.9809, 0.4023, 0.6323], ["O", 0.6721, 0.0701, 0.5855], ["Dy", 0.4884, 0.7224, 0.5261], ["Dy", 0.6905, 0.2173, 0.8077], ["O", 0.3054, 0.2897, 0.5054], ["Mg", 0.5461, 0.1438, 0.731], ["Mg", 0.2682, 0.9081, 0.5281], ["Dy", 0.5281, 0.9356, 0.7979], ["O", 0.6199, 0.3513, 0.5628], ["Dy", 0.5298, 0.5188, 0.9467], ["O", 0.0591, 0.6981, 0.58], ["O", 0.6314, 0.5446, 0.8088], ["O", 0.2247, 0.0073, 0.5758], ["Dy", 0.4612, 0.6075, 0.852], ["O", 0.3183, 0.2321, 0.8993], ["O", 0.5866, 0.2233, 0.945], ["Dy", 0.7565, 0.9757, 0.5298], ["Dy", 0.7035, 0.7154, 0.8122], ["O", 0.2123, 0.4279, 0.6852], ["Mg", 0.1817, 0.1394, 0.9023], ["O", 0.1881, 0.4982, 0.5886], ["Dy", 0.7231, 0.477, 0.8686], ["O", 0.083, 0.0634, 0.7662], ["Dy", 0.7445, 0.7368, 0.5902], ["Dy", 0.2721, 0.0458, 0.7583], ["Dy", 0.9743, 0.2639, 0.52], ["O", 0.7, 0.8981, 0.8253], ["O", 0.8523, 0.675, 0.6405], ["O", 0.9005, 0.09, 0.525], ["O", 0.4174, 0.7446, 0.7147], ["O", 0.8745, 0.1044, 0.7297], ["O", 0.2932, 0.2281, 0.7634], ["O", 0.2829, 0.7509, 0.51], ["O", 0.9333, 0.8462, 0.7074], ["O", 0.8327, 0.0882, 0.9387], ["O", 0.4725, 0.9915, 0.8672], ["Dy", 0.2599, 0.9283, 0.6371], ["O", 0.1254, 0.84, 0.9511], ["Dy", 0.8047, 0.9642, 0.7675], ["O", 0.6182, 0.1454, 0.4848], ["O", 0.8432, 0.8601, 0.4836], ["O", 0.3839, 0.5761, 0.5475], ["O", 0.1277, 0.1053, 0.9639], ["O", 0.0742, 0.4265, 0.5178], ["O", 0.5475, 0.4515, 0.8863], ["Dy", 0.0244, 0.44, 0.6919], ["O", 0.4973, 0.7347, 0.7967], ["O", 0.8782, 0.362, 0.7243], ["O", 0.6439, 0.3069, 0.7425], ["Dy", 0.0315, 0.007, 0.83], ["O", 0.0967, 0.1558, 0.482], ["O", 0.7236, 0.5303, 0.9437], ["O", 0.2915, 0.2317, 0.6331], ["O", 0.8552, 0.6151, 0.5433], ["O", 0.0475, 0.3354, 0.7946], ["O", 0.9444, 0.6564, 0.9356], ["O", 0.8769, 0.8622, 0.968], ["O", 0.6255, 0.8464, 0.548], ["Mg", 0.3403, 0.7661, 0.771], ["O", 0.6463, 0.5674, 0.712], ["Dy", 0.5319, 0.8958, 0.6925], ["O", 0.8454, 0.371, 0.4783], ["O", 0.857, 0.3653, 0.5612], ["Dy", 0.2613, 0.1924, 0.5695], ["Dy", 0.0262, 0.0233, 0.6988], ["Dy", 0.7695, 0.226, 0.6962], ["Dy", 0.489, 0.1729, 0.6388], ["Dy", 0.2362, 0.7002, 0.9207], ["O", 0.2082, 0.6737, 0.7584], ["O", 0.0595, 0.6226, 0.6949], ["Dy", 0.2828, 0.4132, 0.9028], ["O", 0.3947, 0.3936, 0.9712], ["O", 0.4446, 0.2482, 0.6978], ["O", 0.5094, 0.2408, 0.8217], ["O", 0.5709, 0.7025, 0.9608], ["O", 0.1326, 0.6297, 0.8747], ["Dy", 0.5013, 0.4848, 0.5879], ["O", 0.621, 0.6109, 0.5656], ["Dy", 0.7639, 0.7237, 0.6982], ["O", 0.177, 0.9868, 0.8756], ["O", 0.3733, 0.3577, 0.5739], ["O", 0.0619, 0.9408, 0.6365], ["Mg", 0.2654, 0.4421, 0.5368], ["Dy", 0.495, 0.1775, 0.8844], ["O", 0.1732, 0.5157, 0.9515], ["O", 0.9297, 0.373, 0.9797], ["O", 0.8505, 0.3622, 0.8994], ["O", 0.6014, 0.703, 0.8796], ["Dy", 0.0131, 0.7146, 0.7556], ["O", 0.8693, 0.8781, 0.5703], ["O", 0.6316, 0.0834, 0.6809], ["Dy", 0.4015, 0.3553, 0.7886], ["O", 0.2193, 0.0295, 0.6946], ["Dy", 0.7439, 0.2489, 0.5942], ["O", 0.6116, 0.6575, 0.4757], ["Dy", 0.9982, 0.505, 0.5771], ["Dy", 0.7658, 0.0019, 0.8756], ["Dy", 0.9952, 0.478, 0.9281], ["O", 0.4247, 0.4938, 0.7428], ["Dy", 0.4965, 0.9644, 0.5739], ["O", 0.0835, 0.9132, 0.5166], ["Dy", 0.0013, 0.9855, 0.9312], ["O", 0.6417, 0.3058, 0.6473], ["Mg", 0.993, 0.224, 0.7529], ["O", 0.096, 0.3932, 0.879], ["O", 0.6853, 0.17, 0.873], ["Dy", 0.0203, 0.7532, 0.6468], ["O", 0.8562, 0.1483, 0.6389], ["O", 0.0652, 0.6502, 0.478], ["O", 0.6785, 0.9041, 0.9266], ["O", 0.059, 0.2248, 0.6916]]}, "definitions": "The barrier for holes is the channel's valence edge less the insulator's, and that for electrons is the insulator's conduction edge less the channel's. By our own rule, the glass's valence edge passes over one filled level for every 20 anions, which in oxides usually puts it 0.2 to 0.7 eV under the highest, and with nitrogen can put it further. Its conduction edge passes over up to as many empty levels that are spread over fewer than ten atoms.", "run_times": ["r²SCAN and HSE06 on the channel's crystal in our DFT code (8 atoms): 28 s on 16 vCPUs (AMD EPYC).", "melt, quench and vibrations of the glass with PET-MAD, 6 runs (96 atoms): 2,315 to 2,962 s each on 4 vCPUs (AMD EPYC).", "r²SCAN relaxation of the glass in our DFT code, 6 runs (96 atoms): 80 to 726 s each on 16 vCPUs (AMD EPYC, Intel Xeon).", "levels of the glass in our DFT code, once with HSE06 and twice with dielectric-dependent PBE0, 6 runs (96 atoms): 178 to 301 s each on 16 vCPUs (AMD EPYC, Intel Xeon).", "melt and quench of the insulator on the channel with PET-MAD, 10 runs (244 atoms): 719 to 1,445 s each on 16 vCPUs (AMD EPYC, Intel Xeon).", "r²SCAN relaxation of the stack in our DFT code, 10 runs (244 atoms): 234 to 783 s each on 16 vCPUs (AMD EPYC, Intel Xeon)."]}